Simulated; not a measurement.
{"formula": "Hf3SiN", "space_group": "Cmcm", "property": "electric field gradients and quadrupole couplings", "method": {"name": "r²SCAN", "program": "dft", "known_error": "In our tests on 74 crystals, 83 quadrupole couplings of various elements lay typically 10% from the measured ones, and within 25% four times in five, though small ones can be far off."}, "notes": ["The gradients are for atoms at rest. Vzz is the tensor's principal value of largest size. A coupling is the size of eQVzz/h, for the isotope's tabulated quadrupole moment Q (Stone, IAEA, INDC(NDS)-0833, 2021). A site's number counts its element's sites in the structure's order.", "Spin–orbit coupling is left out, which can move the gradients at and beside Hf. In our tests it moved some heavy elements' by next to nothing, and Bi's in Bi₂Se₃ by over half."], "caution": "Some of these results are doubtful; see the notes after them.", "structure": {"cell": {"a": 3.405, "b": 10.983, "c": 8.46}, "sites": [["Hf", "4c", 0, 0.0579, 0.25], ["Hf", "8f", 0, 0.3674, 0.054], ["Si", "4c", 0, 0.7453, 0.25], ["N", "4a", 0, 0, 0]], "relaxed_in": "r²SCAN", "starting_structure": "a calculated one, made by putting other elements into a structure from the Materials Project or the Crystallography Open Database and relaxing it with the learned potential PET-OMat"}, "values": {"sites": {"Hf1": {"Vzz_1e21_V_per_m2": 26.3, "asymmetry": 0.44, "isotope": "177Hf", "quadrupole_coupling_size_MHz": 2143, "highest_NQR_line_MHz": 450}, "Hf2": {"Vzz_1e21_V_per_m2": 3.76, "asymmetry": 0.09, "isotope": "177Hf", "quadrupole_coupling_size_MHz": 307, "highest_NQR_line_MHz": 65.7}, "Si": {"Vzz_1e21_V_per_m2": -0.5, "asymmetry": 0.71}, "N": {"Vzz_1e21_V_per_m2": -1.59, "asymmetry": 0.85, "Vzz_axis": "towards a neighbouring Hf", "isotope": "14N", "quadrupole_coupling_size_MHz": 0.787, "highest_NQR_line_MHz": 0.758}}}, "ground_state": {"method": "r²SCAN", "program": "dft", "energy_above_hull_meV_per_atom": 0, "magnetic_order": "none"}, "notes_on_the_results": {"notes": ["By Löwdin's projections, N's p orbital along the axis of Vzz holds 1.42 electrons, and the two across it 1.38 each on average. These counts move charge from anions to cations, so they compare only between sites with like neighbours, and to about 0.03 electron. In our tests an imbalance of under 0.2 electron followed the gradient poorly.", "At Hf1, Hf2 and Si, a coarser mesh of k-points may change the gradient by up to a quarter, or by 0.04 × 10²¹ V/m² where it is small.", "Where the asymmetry is near 1, Vzz's sign and axis say little."]}, "run_times": {"this_property": ["r²SCAN single point with electric field gradients, 2 runs (10 atoms): 16 s (1,176 k-points) and 29 s (2,560 k-points) on 16 vCPUs (AMD EPYC).", "r²SCAN single point (10 atoms, 576 k-points): 43 s on 4 vCPUs (AMD EPYC).", "Together these used 15 vCPU-minutes."]}}